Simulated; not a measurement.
{"formula": "La3Ta2N5S2", "space_group": "I4/mmm", "property": "band gap under pressure", "method": {"name": "r²SCAN, from cells of slightly less and more volume with the shape and atoms relaxed, at 0 K", "program": "dft", "known_error": "In our tests of r²SCAN on nine mostly stiff crystals without moments, the gap's dE/d ln V was on average 1.0 eV from the measured one and its dE/dP 7 meV per GPa, though a soft crystal's error per GPa can be many times that."}, "notes": ["The slopes leave out spin–orbit coupling, which can change them."], "caution": "Some of these results are doubtful; see the notes after them.", "structure": {"cell": {"a": 4.097, "c": 23.23}, "sites": [["La", "2a", 0, 0, 0], ["La", "4e", 0, 0, 0.1664], ["Ta", "4e", 0, 0, 0.416], ["N", "2b", 0, 0, 0.5], ["N", "8g", 0, 0.5, 0.0921], ["S", "4e", 0, 0, 0.298]], "relaxed_in": "r²SCAN", "starting_structure": "a calculated one from the Alexandria database"}, "values": {"gap_slope_with_pressure_meV_per_GPa": 4.2, "gap_slope_with_log_volume_eV": -0.6, "least_direct_gap_slope_with_log_volume_eV": 1.16, "hydrostatic_bulk_modulus_GPa": 143}, "ground_state": {"method": "r²SCAN", "program": "dft", "energy_above_hull_meV_per_atom": 0, "band_gap_eV": 0.64, "band_gap_with_spin_orbit_eV": 0.62, "magnetic_order": "none"}, "notes_on_the_results": {"notes": ["With 2% less and more volume (steps of 0.02 in ln V), and the shape and atoms relaxed, the pressure changes by +3.08 and −2.66 GPa, which is a bulk modulus of 143 GPa. Each 1% of volume changes a by 0.24% and c by 0.52%.", "The r²SCAN gap changes by +14 meV when squeezed and by −10 meV when stretched, so dE/d ln V is −0.60 eV and dE/dP is 4.2 meV per GPa.", "The least direct gap changes by −27 meV when squeezed and by +20 meV when stretched, so its dE/d ln V is 1.16 eV and its dE/dP is −8.1 meV per GPa.", "Its elastic constants didn't settle whether the structure is mechanically stable, and these results are for it with its symmetry kept.", "A slope of under 1 eV in the volume is within the method's error, so even its sign is unsure.", "The remaining notes are on the crystal's structure and ground state.", "At its size, the gap in r²SCAN is typically 20 to 40% too narrow, by our tests, and can be under half the real one."]}, "run_times": {"this_property": ["r²SCAN relaxation in a fixed cell, 7 runs (12 atoms, 243 k-points): from 9 s (2 steps) to 17 s (5 steps) on 16 vCPUs (AMD EPYC), summing to 89 s.", "r²SCAN single point with band energies, 3 runs (12 atoms, 128 k-points): from 12 s (bands at 26 k-points) to 16 s (bands at 27 k-points) on 4 vCPUs (AMD EPYC), summing to 44 s.", "Together these used 27 vCPU-minutes."]}}